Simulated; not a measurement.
{"formula": "PtSiS", "space_group": "Pca2_1", "property": "band gap", "method": {"name": "HSE06, without phonons or spin–orbit coupling, but for the values that name the coupling", "program": "dft", "known_error": "In our tests on nine compounds of Pd, Pt or Ir without moments, none an oxide, fluoride or chloride, HSE06 missed the measured gap by 0.3 eV on average, either way."}, "notes": ["HSE06's band edges were sought on its k-mesh, at points where the ground state's bands lie at or near their edges, and where its own levels pointed to a narrower gap. So a place that symmetry doesn't fix is usually taken from those bands, and is only rough.", "The change that spin–orbit coupling makes to the gap is from HSE06 made self-consistent with it.", "Coordinates of k are in the reciprocal axes of the conventional cell."], "structure": {"cell": {"a": 5.799, "b": 5.886, "c": 5.746}, "sites": [["Pt", "4a", 0.0119, 0.2383, 0], ["Si", "4a", 0.1074, 0.1322, 0.3893], ["S", "4a", 0.1112, 0.6408, 0.1032]], "relaxed_in": "r²SCAN", "starting_structure": "a calculated one from the Alexandria database"}, "values": {"band_gap_eV": 1.79, "gap_type": "indirect", "valence_top_at": "near k = (0.42, 0.41, 0)", "conduction_bottom_at": "near k = (0.37, 0.5, 0.35)", "least_direct_gap_eV": 2.29, "least_direct_gap_at": "near k = (0.33, 0.47, 0.33)", "band_gap_with_spin_orbit_eV": 1.8, "least_direct_gap_with_spin_orbit_eV": 2.23}, "ground_state": {"method": "r²SCAN", "program": "dft", "energy_above_hull_meV_per_atom": 0, "band_gap_eV": 1.45, "band_gap_with_spin_orbit_eV": 1.44, "magnetic_order": "none"}, "run_times": {"this_property": ["HSE06 single point with band energies, 2 runs (12 atoms): 19 s (3×3×3 k-mesh, bands at 3 k-points) and 53 s (5×5×5 k-mesh, bands at 10 k-points) on 16 vCPUs (AMD EPYC).", "HSE06+SOC single point with band energies (12 atoms, 3×3×3 k-mesh, bands at 3 k-points): 2.4 min on 16 vCPUs (AMD EPYC).", "Together these used 57 vCPU-minutes."]}}